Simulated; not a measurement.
{"formula": "Na2HgOCl2", "space_group": "Cmcm", "property": "refractive index and optical absorption", "method": {"name": "r²SCAN+rVV10 by independent particles, moved to HSE06's gap, without excitons, local fields, phonons or spin–orbit coupling", "program": "dft", "known_error": "In our tests on 54 crystals with direct gaps over 1.2 eV, it missed the refractive index measured below the gap by 3% on average, while Abbe numbers were about a quarter too high, and absorption near the edge was often only half the measured."}, "notes": ["If p, d or f levels of Hg form a band edge, spin–orbit coupling mixes them, which can brighten a weak or forbidden transition, though not one that parity forbids, and can shrink the spread between polarisations.", "The remaining notes are on the crystal's structure and ground state.", "The gap in r²SCAN+rVV10 is typically 20 to 30% too narrow, by our tests."], "values": {"refractive_index_at_long_wavelengths": 1.69, "electronic_permittivity": 2.84, "refractive_index_at_589_nm": 1.71, "refractive_index_at_589_nm_by_polarisation": {"along a": 1.64, "along b": 1.73, "along c": 1.77}, "birefringence_at_long_wavelengths": 0.117, "birefringence_at_589_nm": 0.127, "abbe_number": 34, "onset_of_direct_absorption_at_1_per_μm_eV": 4.93, "onset_above_band_gap_eV": 0.37, "onset_of_direct_absorption_at_10_per_μm_eV": 5.7, "direct_absorption_at_589_nm_per_μm": 0, "efficiency_of_an_ideal_solar_cell_0.5_μm_thick_by_direct_absorption_percent": 0.0}, "structure": {"cell": {"a": 13.07, "b": 7.104, "c": 6.065}, "sites": [["Na", "8g", 0.1535, 0.3379, 0.25], ["Hg", "4a", 0, 0, 0], ["O", "4c", 0, 0.1855, 0.25], ["Cl", "8g", 0.1538, 0.7128, 0.25]], "relaxed_in": "r²SCAN+rVV10", "starting_structure": "a calculated one from the Alexandria database"}, "ground_state": {"method": "r²SCAN+rVV10", "program": "dft", "energy_above_hull_meV_per_atom": 89, "magnetic_order": "none"}, "notes_on_the_results": {"notes": ["Every transition is moved up by 1.07 eV, which makes the least direct gap 4.65 eV, as in HSE06. The band gap in HSE06 is 4.56 eV, and without phonons nothing is absorbed between the two.", "The transition across r²SCAN+rVV10's least direct gap, at Γ, is forbidden or nearly so: its Kane energy 2|p|²/m is under 0.01 eV. The first transition at that point whose mean Kane energy is 1 eV or more lies 0.46 eV higher.", "Some polarisation reaches 1 per μm at 4.89 eV, and at 5.08 eV all of them do, a spread of 0.19 eV. By axis, it is first reached at 4.95 eV along a, 5.08 eV along b and 4.89 eV along c.", "Up to 12 eV, the mean ε₂, smoothed by 0.1 eV, has peaks of 2.8 at 7.0 eV, 3.3 at 8.1 eV, 3.0 at 9.5 eV and 3.5 at 10.7 eV.", "Spin–orbit coupling, which is left out, narrows the band gap by 0.10 eV, but hardly changes the least direct one.", "The onsets share the error of HSE06's gap. In our tests on crystals other than halides to which it gave 4 to 6 eV, HSE06 missed 14 measured band gaps by 0.4 eV on average, nearly always too narrow, and 28 edges of absorption by as much, either way.", "The remaining notes are on the crystal's structure and ground state.", "The crystal's relaxation began in space group Cmc2_1 with 12 atoms in the primitive cell, and ended within 0.03 Å of the higher symmetry of space group Cmcm."]}, "run_times": {"this_property": ["HSE06 single point with band energies (12 atoms, 3×3×3 k-mesh, bands at 6 k-points): 17 s on 16 vCPUs (Intel Xeon).", "r²SCAN+rVV10 single point with independent-particle optics (12 atoms, 72 k-points, 36-point k-mesh for the optics, 111 bands, k·p interpolation between the k-points): 1.9 min on 4 vCPUs (Intel Xeon).", "r²SCAN+rVV10 single point with independent-particle optics (12 atoms, 72 k-points, 1 k-point for the optics, 27 empty bands): 75 s on 4 vCPUs (Intel Xeon).", "Together these used 17 vCPU-minutes."]}}